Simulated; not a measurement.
{"formula": "Bi3In4S10", "space_group": "P-1", "property": "point defect", "of": {"defect": "S vacancy", "site": ["S", "2i", 0.3686, 0.5193, 0.8976]}, "method": {"name": "HSE06 supercell at one k-point, with the atoms held where r²SCAN left them after a search in PBEsol, and corrected for its size", "program": "VASP 6.6.1, with our DFT code for the band gap and the permittivities, and pydefect 0.10.1 for the correction", "known_error": "Seven anion vacancies' levels were 0.5 eV from measured ones on average."}, "notes": ["Charges from +4 to −2 were calculated, in a supercell of 136 atoms whose images lie 14.0 Å apart. There, at one mean-value k-point, away from Γ, VASP relaxed 24 defect structures with PBEsol, and then, with r²SCAN, the best at each charge that the defect held. A relaxation stops, often at its first step in the second functional, once it is predicted to gain under 4 meV more in the first or 8 meV in the second, and that gain is counted. One that runs out of steps may have up to 50 meV left. The size correction (after Kumagai and Oba) uses a static permittivity of 32 to 62 by axis. Of three sites it is on the one that is lowest at a charge of 0, by 0.44 and 0.74 eV in PBEsol. Its other charges were started only there, and on another site its levels may differ. Of the 40 sites that S has, only three were calculated.", "Only the nearest neighbours are listed, so longer bonds may be left out.", "The remaining notes are on the crystal's structure and ground state.", "Without spin–orbit coupling, the gap in r²SCAN of a compound of Pb, Bi or Po can be far wider than the real one, as it is in PbTe and Bi₂Te₃.", "With spin–orbit coupling a gap in r²SCAN is usually too narrow, so it needn't be nearer the real one than the gap without."], "caution": "Some of these results are doubtful; see the notes after them.", "structure": {"cell": {"a": 7.705, "b": 11.677, "c": 17.923, "alpha": 82.18, "beta": 89.96, "gamma": 89.96}, "sites": [["Bi", "2i", 0.0764, 0.247, 0.1163], ["Bi", "2i", 0.1242, 0.4443, 0.8117], ["Bi", "2i", 0.1271, 0.3099, 0.3659], ["Bi", "2i", 0.3276, 0.751, 0.8837], ["Bi", "2i", 0.3748, 0.5397, 0.1894], ["Bi", "2i", 0.3763, 0.6893, 0.6342], ["In", "2i", 0.1254, 0.0892, 0.7618], ["In", "2i", 0.125, 0.4026, 0.5798], ["In", "2i", 0.1248, 0.957, 0.4153], ["In", "2i", 0.1286, 0.8754, 0.0598], ["In", "2i", 0.3745, 0.0435, 0.5842], ["In", "2i", 0.375, 0.5993, 0.4199], ["In", "2i", 0.3759, 0.9161, 0.2372], ["In", "2i", 0.3786, 0.1277, 0.9457], ["S", "2i", 0.1198, 0.2622, 0.9715], ["S", "2i", 0.1198, 0.4789, 0.1022], ["S", "2i", 0.1225, 0.0453, 0.2725], ["S", "2i", 0.1244, 0.6678, 0.7405], ["S", "2i", 0.1252, 0.1859, 0.6188], ["S", "2i", 0.125, 0.6173, 0.5235], ["S", "2i", 0.1253, 0.8974, 0.5603], ["S", "2i", 0.1249, 0.9797, 0.9133], ["S", "2i", 0.1261, 0.7807, 0.1971], ["S", "2i", 0.1268, 0.543, 0.3305], ["S", "2i", 0.3686, 0.5193, 0.8976], ["S", "2i", 0.3702, 0.7327, 0.0278], ["S", "2i", 0.3723, 0.9556, 0.7275], ["S", "2i", 0.3753, 0.1028, 0.4391], ["S", "2i", 0.3747, 0.2196, 0.8069], ["S", "2i", 0.3753, 0.3836, 0.4767], ["S", "2i", 0.3765, 0.0178, 0.0863], ["S", "2i", 0.3756, 0.3215, 0.257], ["S", "2i", 0.3763, 0.4563, 0.67], ["S", "2i", 0.3756, 0.8163, 0.3804]], "relaxed_in": "r²SCAN", "starting_structure": "a calculated one from the Materials Project"}, "values": {"host_band_gap_eV": 1.58, "stable_charges": [4, 0, -2], "further_charges_may_be_stable": true, "transition_levels": [{"charges": "+4/0", "above_valence_band_eV": 0.73, "below_conduction_band_eV": 0.85}, {"charges": "0/-2", "above_valence_band_eV": 0.98, "below_conduction_band_eV": 0.6}]}, "ground_state": {"method": "r²SCAN", "program": "our DFT code", "energy_above_hull_meV_per_atom": 9, "magnetic_order": "none"}, "notes_on_the_results": {"notes": ["VASP then ran HSE06 on seven of the defect's structures and on the perfect cell, with the atoms held. Those are the states that were stable in r²SCAN or might become so, and the hybrid hasn't tested any other charge. The valence-band top is the perfect cell's highest level, moved by r²SCAN's step from its k-point to the true top, and the gap of 1.6 eV is HSE06's by our DFT code. These values leave out spin–orbit coupling, which narrows the ground state's gap by 0.28 eV.", "As the Fermi level rises through the gap, the defect's charge seems to go from +4 to 0, then −2. (+4/0) lies 0.73 eV above the valence-band top and 0.85 eV below the conduction-band bottom. It takes more than one electron at once (negative U), and there the charge +3 lies 0.13 eV higher, +2 lies 0.04 eV higher and +1 lies 0.34 eV higher. (0/−2) lies 0.98 eV above the valence-band top and 0.60 eV below the conduction-band bottom. It takes more than one electron at once (negative U), and there the charge −1 lies 0.18 eV higher.", "Counting from the valence-band top, the study from r²SCAN's energies, in the same gap, has (+4/0) at 0.70 eV; (0/−2) at 1.01 eV.", "At a charge of 0, its 3 nearest Bi (at first 2.66 to 2.70 Å away) move by up to 0.5 Å outwards and 0.2 Å inwards. At a charge of −2, one Bi atom nearby moves 1.0 Å towards the site, and then has 3 S at 2.79 to 3.03 Å and 2 Bi at 3.11 to 3.17 Å, while one other Bi atom moves 0.5 Å towards the site. At a charge of +4, its 3 nearest Bi (at first 2.66 to 2.70 Å away) move by 0.4 to 0.7 Å outwards, and 5 atoms have between them formed 3 Bi–S bonds of 2.61 to 2.93 Å.", "The study in r²SCAN has these doubts, which the hybrid hasn't tested. A separate search, for the crystal's doping limits, found this defect lower, with a formation energy at the valence-band top of −0.70 eV at a charge of +2, though perhaps on another site. So a stable charge or a level may be missing or wrong here.", "The remaining notes are on the crystal's structure and ground state.", "The crystal's relaxation began in space group P1 with 68 atoms in the primitive cell, and ended within 0.03 Å of the higher symmetry of space group P-1.", "The ground state's band edges weren't searched for again with spin–orbit coupling, so its gap with that may be too wide."]}, "run_times": {"this_property": ["Our DFT code, r²SCAN single point, 2 runs (68 atoms): 26 s (8 k-points) and 80 s (30 k-points) on 16 vCPUs (Intel Xeon).", "Our DFT code, HSE06 single point with band energies (68 atoms, 4 k-points, bands at 3 k-points): 3.8 h on 32 vCPUs (Intel Xeon).", "Our DFT code, r²SCAN single point with band energies (68 atoms, 18 k-points, bands at 4 k-points): 94 s on 16 vCPUs (Intel Xeon).", "Our DFT code, r²SCAN DFPT Γ-point phonons, permittivity and Born charges with their ground state (68 atoms, 12 k-points, further k-points of its own for the field's response): 79 min on 16 vCPUs (Intel Xeon).", "pydefect, finite-size charge corrections, 30 runs: 2 to 4 s each on 4 vCPUs, summing to 74 s.", "Its runs, timed or not, include those on the perfect crystal, and the semilocal search for the defect's structures."]}}